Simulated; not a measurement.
{"formula": "RbIO4", "space_group": "I4_1/a", "property": "effective masses", "method": {"name": "r²SCAN without spin–orbit coupling or phonons, as the bare bands' conductivity masses, averaged over each edge's carriers at 300 K", "program": "The DFT code and BoltzTraP2 26.3.1", "known_error": "We have no test on bands as narrow as its holes', whose masses depend strongly on the functional, and whose real carriers often hop as small polarons, while in our tests the electrons' masses of 12 semiconductors were 8% off HSE06's."}, "notes": ["A carrier's mass is the harmonic mean over directions.", "The distance to the next band is the least at one k-point, among the states within 0.1 eV of the edge.", "Coordinates of k are in the reciprocal axes of the conventional cell.", "The remaining notes are on the crystal's structure and ground state.", "The gap in r²SCAN is typically 20 to 30% too narrow, by our tests."], "structure": {"origin_choice": 2, "cell": {"a": 5.954, "c": 12.894}, "sites": [["Rb", "4a", 0, 0.25, 0.125], ["I", "4b", 0, 0.25, 0.625], ["O", "16f", 0.1263, 0.0386, 0.7027]], "relaxed_in": "r²SCAN", "starting_structure": "a measured one from the Crystallography Open Database"}, "values": {"electron_mass_mₑ": 0.79, "electron_masses_by_direction_mₑ": {"in the ab plane": 0.82, "along c": 0.74}, "electron_density_of_states_mass_mₑ": 0.77, "effective_density_of_conduction_states_at_300_K_per_cm3": 1.7e+19, "conduction_bottom_at": "Γ", "distance_to_the_next_conduction_band_eV": 1.09, "hole_mass_mₑ": 17, "hole_masses_by_direction_mₑ": {"in the ab plane": 15, "along c": 25}, "hole_density_of_states_mass_mₑ": 26, "effective_density_of_valence_states_at_300_K_per_cm3": 3.2e+21, "valence_top_at": "near k = (0.17, 0.19, 0)", "distance_to_the_next_valence_band_eV": 0.0}, "ground_state": {"method": "r²SCAN", "program": "dft", "energy_above_hull_meV_per_atom": 93, "magnetic_order": "none"}, "run_times": {"this_property": ["r²SCAN single point with band energies, 2 runs (12 atoms, 36 k-points): 10 s (bands at 1 k-point) and 11 s (bands at 39 k-points) on 4 vCPUs (AMD EPYC).", "r²SCAN single point with band energies, 4 runs (12 atoms, 36 k-points): from 10 s (bands at 125 k-points) to 13 s (bands at 257 k-points) on 16 vCPUs (AMD EPYC), summing to 43 s.", "BoltzTraP2, band interpolation and Boltzmann transport (12 atoms, 8 bands, 393 irreducible k-points): 6 s on 4 vCPUs (AMD EPYC).", "Together these used 13 vCPU-minutes."]}}